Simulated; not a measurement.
{"formula": "CaPu(BO3)2", "space_group": "R-3", "property": "relaxed structure and formation energy", "method": {"name": "r²SCAN+U (U = 1 eV on Pu)", "program": "dft", "known_error": "On 18 oxides and halides of Np and Pu in our tests, each left out of the fit of its elements' energies, it missed measured formation enthalpies by 0.04 eV per atom on average, but, partly against estimated enthalpies, it put some halides 0.05 to 0.27 too low."}, "notes": ["A learned potential took the relaxation's first steps, and DFT finished it. No distortion of lower symmetry was looked for, except any that an order of spins or orbitals brings, so the crystal may be unstable against one.", "The values with spin–orbit coupling rest on a further run, with no atom moved and the spins started along c. All the others leave it out.", "The hull is built from a list of measured and predicted phases of these elements, in the same method. Most of those were relaxed by a learned potential and then loosely by DFT, which in a few left the potential's cell as it was.", "The energies of the metals with a U, and of O₂, F₂ and Cl₂, each have a shift that is fitted to measured formation enthalpies.", "The density takes Pu's mass number as 244.", "The formation energy is relative to fcc Ca, Pu's fitted energy, α-rhombohedral B and O₂'s fitted energy.", "Our list of phases has no other structure of this formula, so none was compared.", "The moments on plutonium are the spins alone, without the orbital moment, which opposes the spin and is usually as large or larger. The real moments on plutonium, and their order, may be quite different, or they may vanish.", "Plutonium has no stable isotope, so this crystal is radioactive.", "The formation energy isn't corrected for spin–orbit coupling.", "In our tests on NpO₂ and PuO₂, the gap in r²SCAN+U was 0.9 to 1.4 eV too narrow (against the measured gaps in McCleskey et al., J. Appl. Phys. 113, 013515, 2013).", "r²SCAN+U can choose the wrong magnetic order, or give one to a crystal that really has none."], "caution": "Some of these results are doubtful; see the notes after them.", "structure": {"cell": {"a": 4.987, "c": 17.053}, "sites": [["Ca", "3a", 0, 0, 0], ["Pu", "3b", 0, 0, 0.5], ["B", "6c", 0, 0, 0.2484], ["O", "18f", 0.0123, 0.282, 0.2478]], "relaxed_in": "r²SCAN+U (U = 1 eV on Pu)", "before_relaxation": {"source": "a calculated one from the Alexandria database", "space_group": "R-3", "cell": {"a": 5.05, "c": 16.958}, "sites": [["Ca", "3a", 0, 0, 0], ["Pu", "3b", 0, 0, 0.5], ["B", "6c", 0, 0, 0.2465], ["O", "18f", 0.0146, 0.2817, 0.2466]]}}, "values": {"formation_energy_eV_per_atom": -3.147, "energy_above_hull_meV_per_atom": 51, "band_gap_eV": 1.93, "gap_is_direct": false, "least_direct_gap_eV": 2.0, "density_g_per_cm3": 5.45, "volume_Å3_per_atom": 12.25, "magnetic_order": "ferromagnetic", "kind_of_order_is_decided_in_this_method": false, "net_moment_μB_per_formula_unit": 4.0, "band_gap_with_spin_orbit_eV": 2.01, "dimensions_of_bonding": 3, "is_polar": false, "nearest_neighbours_Å": {"B–O": 1.38, "Pu–O": 2.26, "Ca–O": 2.37}, "neighbours": {"Ca": "6 O at 2.37 Å [CaO₆ octahedron, angles 86 to 94°]", "Pu": "6 O at 2.26 Å [PuO₆ octahedron, angles 86 to 94°]", "B": "3 O at 1.38 Å", "O": "1 B at 1.38 Å, 1 Pu at 2.26 Å and 1 Ca at 2.37 Å"}, "lowest_mixture_of_other_formulas": [{"formula": "CaB2O4", "space_group": "Pccn", "share_of_atoms": 0.7, "formation_energy_eV_per_atom": -3.019, "structure_is_from": "the Materials Project"}, {"formula": "PuO2", "space_group": "Fm-3m", "share_of_atoms": 0.3, "formation_energy_eV_per_atom": -3.613, "structure_is_from": "the Materials Project"}], "energy_above_that_mixture_meV_per_atom": 51}, "notes_on_the_results": {"notes": ["Through its 6 O, Ca shares corners with 6 Pu and 6 B. Through its 6 O, Pu shares corners with 6 Ca and 6 B. Through its 3 O, B shares corners with 3 Ca and 3 Pu.", "The magnetic order is undecided, since the lowest states are too close to rank with confidence.", "Occupations of the f shells' natural orbitals, out of 1 for each spin, with U = 1 eV on Pu: Pu, majority 0.99 × 4, 0.16 × 2, 0.09 and minority 0.12 × 2, 0.09, 0.03 × 3, 0.00. These 5f orbitals are found without spin–orbit coupling, which would mix them, so the real states are combinations of them.", "The electrons with a U may settle in several states, and this is the lowest that a search found in this cell.", "The band gap is indirect, from a point near k = (0.33, 0.35, 0.14) to Γ. Both edges of the gap belong to the majority spin. The least direct gap within one spin lies at a point near k = (0.3, 0.37, 0.33). Here k is in the reciprocal axes of the conventional cell."]}, "run_times": {"relaxation_and_ground_state": ["The learned potential PET-OMat, first guess at the structure, which DFT may not use (10 atoms): 10 s on 4 vCPUs (AMD EPYC).", "r²SCAN+U single point, 11 runs (spin-polarised): from 13 s (10 atoms, 50 k-points, light settings) to 57 s (10 atoms, 320 k-points) on 4 vCPUs (Intel Xeon), summing to 5.0 min.", "r²SCAN+U single point, 5 runs (spin-polarised): from 8 s (10 atoms, 400 k-points) to 86 s (40 atoms, 64 k-points, light settings) on 16 vCPUs, summing to 2.4 min.", "r²SCAN+U search for the lowest filling of the orbitals, 2 runs (10 atoms, 25 k-points, spin-polarised, light settings): 8 to 11 s each on 4 vCPUs.", "r²SCAN+U relaxation (10 atoms, 81 k-points, spin-polarised, 9 steps): 42 s on 16 vCPUs (Intel Xeon).", "r²SCAN+U single point with band energies, 2 runs (10 atoms, 400 k-points, spin-polarised): 18 s (bands at 99 k-points) and 23 s (bands at 28 k-points) on 16 vCPUs (Intel Xeon).", "r²SCAN+U single point with band energies (10 atoms, 4×4×4 k-mesh, bands at 13 k-points, spin-polarised): 30 s on 4 vCPUs (Intel Xeon).", "r²SCAN+U+SOC single point with band energies (10 atoms, 4×4×4 k-mesh, bands at 13 k-points): 24 s on 16 vCPUs (Intel Xeon).", "Together these used 91 vCPU-minutes."]}}